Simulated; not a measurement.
{"film": "amorphous In–Ga–Zn oxide (In:Ga:Zn = 4:1:1)", "defect": "an added H₂ molecule", "series": "H₂ molecules in amorphous In–Ga–Zn oxide (In:Ga:Zn = 4:1:1), from site to site", "method": "Plane-wave PAW DFT in our DFT code, at the one k-point (¼, ¼, ¼) and at the film's own fixed lattice. r²SCAN found the structures, with the middle of a smooth cutoff at 330 eV in the searches and then at 540 eV. HSE06, DD-PBE0 and HISS are single points at those structures, at 510 eV. DD-PBE0 has 1/ε∞ = 0.257 of exact exchange, by the film's calculated ε∞, and HISS is a double range-separated hybrid. An even number of electrons was relaxed without spin, and then tested for a lower magnetic state in r²SCAN, but in the hybrids only at saddles with a narrow gap. \"HSE06, relaxed\" is no single point, but has each structure converged again in HSE06. At each charge DFT relaxed starting structures about the site, and for a full shell that stayed there a learned potential proposed more. The lowest form at the site was taken, which needn't be the lowest in the cell. Where hops were searched, it then settled, step by step, into any lower minimum that it reaches with its electrons kept, either over less than 0.2 eV or, if that minimum is no hop away, by a way no higher than its lowest hop. Values are for the settled form unless they say otherwise. Only intact H₂ was searched, and a split pair may lie lower. Its turning is treated as a harmonic vibration, which is crude in a wide void. A formation energy has the Fermi level at the conduction edge, counts O from ½O₂ and H from ½H₂ at rest, and has Kumagai and Oba's correction for a charge's images. A level (q/q′) is the Fermi level at which those charges tie. Levels are counted from the same method's conduction edge in the perfect cell, with its atoms at rest, so a negative one is in the gap and a positive one in the band. That edge is at Γ, from a 2×2×2 mesh. Electrons that spread over more than a quarter of the atoms are the band's, and give no value. Atoms' shares and charges, lengths and harmonic wavenumbers are r²SCAN's. A free energy adds the ideal gas and three modes for each atom that comes or goes, and no other change in the film's vibrations or edges. To see whether the glass itself had relaxed, each full shell's form was undone, with any missing O put back in the best of up to 25 holes. A form one hop away wasn't, and may include such a gain. It's the end of one of the lowest few hops, and others may end lower. In, Ga and Zn count as bonded to O within 2.65, 2.35 and 2.5 Å, and to H within 2.45, 2.2 and 2.25. A bond to O is broken or made if it passes that by 0.15 Å on both sides. Coordinates are in Å from the O, the vacant site, the H or the middle of two H.", "film's_making": "The film is modelled by 7 cubic, periodic and stoichiometric cells of 174 atoms, with no surface and no hydrogen of their own. A learned potential cooled each from a melt, at 10 K/ps from 1,900 to 700 K, at no pressure. 1 more of this film's cells was dropped for beginning to crystallise. r²SCAN relaxed the cells to zero pressure, though a cube keeps a shear stress of about 1 GPa, and aged them: it put a vacancy (neutral, and +2) or a proton at each O, or a hydride beside each metal atom, relaxed, undid that and relaxed again, and kept any form that was over 0.04 eV lower with no O–O or metal–metal bond. A wider search can still find lower ones. A sputtered or ALD film isn't made so, and its structure may differ.", "known_errors": "At 34 sites r²SCAN's search was repeated with twice the effort and another seed. Of their 60 forms, 49 kept their energy within 0.05 eV. Seven came out lower, by up to 0.4 eV (about 30% of r²SCAN's gap), and four higher, by up to 0.75. Forms in five compositions were relaxed again in cells eight times as large, in r²SCAN at the lower cutoff and with no new search. Some bare vacancies then gave their electrons to the band, and fell by 0.4 to 1.5 eV (30% of r²SCAN's gap or more), so the small cell can hold forms that a film wouldn't. They were all three neutral ones whose filled level lay within 0.3 eV of the conduction edge, three of 13 from there to 0.7, and seven of nine at +1 within 0.6, but none of 13 deeper forms. With electrons kept at the defect, 39 levels moved by 0.05 eV (root mean square; 4% of that gap), and 81 formation energies by 0.06, but 20 others, in which more than five atoms move over 0.5 Å, by 0.18 (15%). At the same structures, 16 r²SCAN levels differed in VASP by 0.04 eV, and 40 formation energies by 0.07 (root mean squares; 3 and 5% of the gap). From each method's conduction edge, 29 levels lay on average 0.57 eV higher in r²SCAN than in the RPA with G₀W₀'s edge, and 0.40 higher in HSE06 (19 and 14% of G₀W₀'s gap). DD-PBE0's and HISS's differed from the RPA's by 2 and 5% of it (root mean squares), though their gaps are 17% wider.", "lab_check": "We found no measured energy of H₂ in such a film, so that is unchecked. In crystalline ZnO, r²SCAN's harmonic H–H stretch was 1.4% under the one that measured lines imply.", "cell": {"atoms": "In48 Ga12 Zn12 O102", "side_Å": 13.17, "film's_density_g/cm³": 6.37}, "site": "cell 6, site 121, an O that was chosen beside its cell's widest void", "cell's_gap_eV": {"r²SCAN": 1.11, "HSE06": 2.15, "DD-PBE0": 2.91, "HISS": 3.1, "HSE06, relaxed": 2.23}, "charges": [{"charge": "0", "starting_structures": "33, of which 4 went to another place or bonding", "hydrogen_is": "H₂", "hydrogen": [{"nearest_O_Å": 2.55, "other_H_Å": 0.75, "Bader_charge_e": -0.04}, {"nearest_O_Å": 2.444, "other_H_Å": 0.75, "Bader_charge_e": 0.02}], "from_the_chosen_site_Å": 2.66, "film's_change": {"furthest_move": "O by 0.07 Å"}, "atoms_within_3.5_Å_xyz": "H -0.35 -0.11 -0.06; H 0.35 0.11 0.06; O 1.16 -2.45 -0.30; O 2.33 1.44 -0.49; O 0.42 2.45 1.25; In 0.45 -1.96 1.98; O -2.24 0.48 -1.68; In -1.08 1.35 2.27; O -2.31 -0.16 1.70; Zn -0.67 0.67 -2.79; O 1.02 -0.25 -2.94; O 0.23 -0.28 3.17; Ga 1.20 2.97 -0.32; Ga 2.35 0.76 -2.16; O 0.47 2.51 -2.09; In -3.37 0.71 0.09; O 2.87 -0.66 1.81; In -0.62 -3.32 -0.74; O -1.37 -2.91 1.28", "H's_wavenumbers_cm⁻¹": [4269, 539, 491, 392, 323, 268], "formation_energy_eV": {"r²SCAN": 0.03, "HSE06": 0.14, "DD-PBE0": 0.13, "HISS": 0.09, "HSE06, relaxed": 0.14}, "a_lower_form_one_hop_away": {"hop": "from H₂ to one H on metal and a hydroxyl", "barrier_in_r²SCAN_eV": 0.42, "formation_energy_eV": {"r²SCAN": -0.17, "HSE06": -0.26, "DD-PBE0": -0.28, "HISS": -0.5, "HSE06, relaxed": -0.22}}, "to_add_for_a_free_energy_eV": {"for its H, against 0.05 bar of H₂": {"100 °C": 0.59, "250 °C": 0.79, "400 °C": 0.99}}}], "note_on_the_runs": "A run of rough relaxations has up to four, with the time of all and the steps of the longest.", "run_times": ["rough r²SCAN relaxations of a search, in our DFT code, 11 runs (174 to 176 atoms): 50 to 529 s each on 8 vCPUs (AMD EPYC).", "relaxations with a learned potential, and not DFT (176 atoms): 9 s on one shared H100.", "r²SCAN relaxation and single point, in our DFT code, 2 runs (174 to 176 atoms): 262 to 290 s each on 8 vCPUs (AMD EPYC).", "single points in HSE06, DD-PBE0, HISS, with the search for lower states, in our DFT code, 2 runs (174 to 176 atoms): 40 to 60 s each on one H200.", "HSE06 relaxation and single point, in our DFT code, 2 runs (174 to 176 atoms): 30 to 31 s each on one H200.", "r²SCAN force constants by finite differences, in our DFT code (176 atoms): 567 s on 8 vCPUs (AMD EPYC).", "the molecule H₂ in each method, in our DFT code (2 atoms): 136 s on one H200.", "single points in r²SCAN, HSE06, DD-PBE0, HISS, with the search for lower states, in our DFT code (174 atoms): 136 s on one H200.", "single points in HSE06, with the search for lower states, in our DFT code (174 atoms): 39 s on one H200."]}